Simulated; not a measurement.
{"formula": "Sc2OBr3", "space_group": "C2/m", "property": "relaxed structure and formation energy", "method": {"name": "r²SCAN+rVV10", "program": "dft", "known_error": "On crystals of molecules or chains in our tests, it missed measured formation enthalpies by 0.07 eV per atom and volumes by 3% on average. Its competing phases and elements may have used any of our builds. Put on one zero, their energies agreed within 0.13 meV per atom in nine of ten, but about one magnetic run in fifty ended in another state."}, "notes": ["The hull is built from a list of measured and predicted phases of these elements, in the same method. Most of those were relaxed by a learned potential and then loosely by DFT, which in a few left the potential's cell as it was.", "In our tests the cohesive energies of 22 transition metals missed by 0.4 eV per atom on average, and a compound carries its elements' errors in proportion.", "A label such as Sc1 counts that element's sites, in the structure's order.", "The formation energy is relative to hcp Sc (ferromagnetic in r²SCAN+rVV10, unlike the real metal; the moments lower that metal by about 40 meV per Sc atom), O₂ molecules and solid Br₂.", "Our list of phases has no other structure of this formula, so none was compared."], "caution": "Some of these results are doubtful; see the notes after them.", "structure": {"cell": {"a": 16.911, "b": 3.655, "c": 9.871, "beta": 110.08}, "sites": [["Sc", "4i", 0.0798, 0, 0.4668], ["Sc", "4i", 0.4212, 0, 0.247], ["O", "4i", 0.0471, 0, 0.649], ["Br", "4i", 0.1418, 0, 0.9657], ["Br", "4i", 0.2992, 0, 0.3686], ["Br", "4i", 0.4178, 0, 0.7452]], "relaxed_in": "r²SCAN+rVV10", "before_relaxation": {"source": "a calculated one from the Alexandria database", "space_group": "C2/m", "cell": {"a": 19.037, "b": 3.686, "c": 10.467, "beta": 112.23}, "sites": [["Sc", "4i", 0.0715, 0, 0.4706], ["Sc", "4i", 0.4253, 0, 0.2544], ["O", "4i", 0.0442, 0, 0.6444], ["Br", "4i", 0.1358, 0, 0.9506], ["Br", "4i", 0.3175, 0, 0.3697], ["Br", "4i", 0.4283, 0, 0.7326]]}}, "values": {"formation_energy_eV_per_atom": -2.423, "energy_above_hull_meV_per_atom": 6, "cohesive_energy_eV_per_atom": 5.04, "band_gap_eV": 0.68, "gap_is_direct": false, "least_direct_gap_eV": 0.76, "density_g_per_cm3": 4.01, "volume_Å3_per_atom": 23.88, "magnetic_order": "none", "dimensions_of_bonding": 1, "is_polar": false, "nearest_neighbours_Å": {"Sc–O": 2.06, "Sc–Br": 2.7}, "neighbours": {"Sc1": "2 O at 2.06 Å (87° apart), 4 Br (2 at 2.79 and 2 at 2.81 Å) and 7 Sc (1 at 2.99 and 6 at 3.35 to 3.66 Å) [ScO₂Br₄ trigonal prism]", "Sc2": "2 O at 2.07 Å (123° apart) and 4 Br (1 at 2.70, 2 at 2.71 and 1 at 2.72 Å)", "O": "4 Sc (2 at 2.06 and 2 at 2.07 Å)", "Br1": "2 Sc at 2.71 Å (85° apart)", "Br2": "3 Sc (1 at 2.72 and 2 at 2.81 Å)", "Br3": "3 Sc (1 at 2.70 and 2 at 2.79 Å)"}, "lowest_mixture_of_other_formulas": [{"formula": "ScBr2", "space_group": "R3m", "share_of_atoms": 0.5, "formation_energy_eV_per_atom": -1.782, "structure_is_from": "Alexandria"}, {"formula": "ScOBr", "space_group": "Pmmn", "share_of_atoms": 0.5, "formation_energy_eV_per_atom": -3.077, "structure_is_from": "the Materials Project"}], "energy_above_that_mixture_meV_per_atom": 6}, "notes_on_the_results": {"notes": ["DFT reaches this structure both by itself and after a learned potential has taken the relaxation's first steps. No distortion of lower symmetry was looked for, except any that an order of spins or orbitals brings, so the crystal may be unstable against one.", "With a gap as narrow as this crystal's, r²SCAN+rVV10 can put the wrong valley lowest, as it does in Ge.", "Through its 2 O and 4 Br, Sc1 shares edges with 7 Sc. Through its 2 O and 4 Br, Sc2 shares edges with 6 Sc.", "The strongest bonds, judged by their lengths, form chains, and the shortest contact between those is Br–Br at 3.80 Å.", "No moments survive from a start with parallel spins.", "The band gap is indirect, from the zone-boundary point k = (0.5, 0.5, 0) to the zone-boundary point k = (0, 0, 0.5). The least direct gap lies at the zone-boundary point k = (0.5, 0.5, 0). Here k is in the reciprocal axes of the conventional cell.", "At its size, the gap in r²SCAN+rVV10 is typically 20 to 40% too narrow, by our tests, and can be under half the real one."]}, "run_times": {"relaxation_and_ground_state": ["The learned potential PET-MAD, first guess at the structure, which DFT may not use (12 atoms): 15 s on 4 vCPUs (AMD EPYC).", "r²SCAN+rVV10 single point, 2 runs (12 atoms, spin-polarised): 11 s (24 k-points) and 22 s (40 k-points) on 4 vCPUs (Intel Xeon).", "r²SCAN+rVV10 single point, 2 runs (12 atoms, 192 k-points): 10 to 13 s each on 16 vCPUs (Intel Xeon).", "r²SCAN+rVV10 relaxation, 4 runs (12 atoms): from 9 s (24 k-points, 6 steps) to 15 s (144 k-points, 7 steps) on 16 vCPUs (Intel Xeon), summing to 45 s.", "r²SCAN+rVV10 single point with band energies, 2 runs (12 atoms, 90 k-points): 9 s (bands at 55 k-points) and 25 s (bands at 157 k-points) on 16 vCPUs (Intel Xeon).", "Together these used 30 vCPU-minutes."]}}